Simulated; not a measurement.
{"material": "amorphous SiO₂/largely crystalline HfO₂ with an oxide layer of 75% P and 25% Nb", "family": "dipole layers between amorphous silica and largely crystalline hafnia", "design": {"dopant": "Nb", "codopant": "P", "share": 75}, "added_cations_1e14_per_cm2": {"Nb": 1.81, "P": 5.44}, "method": "Learned potentials made this structure. NEP89 quenched the two films, and PET-MAD relaxed them, and then, with every mass set to 25 u, melted the middle of the stack at 5000 K, held it at 3200 K for 4.5 ps, cooled it to 1400 K in 9 ps and then to 100 K, and relaxed it. r²SCAN at 500 eV (PAW, Γ point, dipole correction) then relaxed it for up to 12 steps, towards 0.12 eV/Å. Atoms tagged 0 stayed where the potentials put them, and those tagged 2 moved as one body. The undoped stacks' and crystalline oxides' values were calculated beforehand in the DFT code, with the same PAW files. A threshold shift is the vacuum step of a blank, which is the same stack with a layer of HfO₂, less this stack's. Each film's order is measured by the strongest Bragg peak of its outermost 12 cations, which is 1 in a perfect crystal. With only that many atoms, even a glass has a sizeable peak by chance. They are mostly atoms that are held during the melt, so either film can be less ordered nearer the layer. A cell counts only if a chain of bonds to oxygen joins the silica to the hafnia. By our own rule, a bond is within 1.25 times the sum of two covalent radii, or 3.1 Å for Ag, Cd, Hg, Tl, Pb, Bi and Po. This test wasn't applied to the blank's cells, or to those of the check against measurements. In trials with P alone, no chain of bonds joined the silica to the hafnia in 3 of 16 cells. The shift of such a cell is that of two separate faces with the oxide between them, and not of a bonded gate stack.", "check_against_measurements": "This method missed its check: for six elements, differences between mean shifts were 0.32 V off, where 0.25 was allowed and predicting no change gives 0.44. That supports a large change's direction, and not its size. The other quantities are unchecked. No measured shift was compared for Nb. No measured shift was compared for P.", "limits": "There is no silicon channel, gate metal or fixed charge, and the layer was put at the interface by hand. The potentials have no explicit long-range electrostatics. PET-MAD's energies favour large dipoles more than r²SCAN's do, so it probably exaggerates differences between layers. The slab's free faces can set its gap. The melt's height is fixed by an assumed volume for each oxide, which the added thickness mostly repeats.", "zero_of_the_shifts": "The blank only adds HfO₂ to HfO₂, which should shift nothing, yet its vacuum step lies 0.26 ± 0.05 V from that of the stack with no layer, for an unknown cause. So the zero of these shifts is unsure by about that much, and those from the blank were mostly more negative than the measured ones.", "threshold_shift_of_all_cells_V": {"mean": -0.595, "standard_error": 0.086, "cells": 114, "mean_from_the_stack_with_no_layer": -0.318}, "r2SCAN": {"vacuum_step_hafnia_less_silica_eV": -0.137, "slab_gap_eV": 2.997, "highest_filled_state_shares": {"O": 0.96, "Si": 0.0, "Hf": 0.04, "P": 0.0, "Nb": 0.0}, "lowest_empty_state_shares": {"O": 0.32, "Si": 0.01, "Hf": 0.01, "P": 0.03, "Nb": 0.64}, "threshold_shift_V": -0.411, "largest_force_left_eV_per_angstrom": 0.247, "dopants": {"Nb": {"effective_coordination_number": 4.6, "oxygen_bond_angstrom": 1.905, "share_of_its_oxygens_on_Si": 0.2, "share_of_its_oxygens_on_Hf": 0.5}, "P": {"effective_coordination_number": 3.93, "oxygen_bond_angstrom": 1.533, "share_of_its_oxygens_on_Si": 0.17, "share_of_its_oxygens_on_Hf": 0.61}}, "strongest_Bragg_peak_of_the_outermost": {"Hf": 1.0, "Si": 0.59}, "fewest_bonds_to_cut_to_part_the_films": 8, "Si_O_Si_bridges": 44, "oxygens_on_one_Si": 8, "O_O_bonds": 0}, "structure_from_the_learned_potentials": {"cell_angstrom": [10.5, 10.5, 30.0], "elements": "O O Si Si O O O O O Si O O O Si Si Si O O Si O Si O O Si O Si O Si O O O O O O O Si Si O Si O Si Si Si O O O Si Si O Si O O O O Si O O Si O O O O O O Si O O O O O Si O Hf O O O O Hf Hf Hf O O O O O Hf O Hf O Hf O O O O Hf Hf O O Hf O O O Hf Hf Hf O O O O Hf O O Hf O O Hf Hf O O O O O O O O Hf O Hf O O O O Hf O O O Hf Hf O Hf O O Hf O O O O O O O P O P O O O O O P P O O Nb O Nb O O P O P O O", "tags": "0101110001010011111010110011101101100000001000010100000110111011010100112212122211112121211122221212111212221122211211221221111211121221222112121111111111111111111111111111", "positions_angstrom": [[4.548, 9.423, 6.217], [9.548, 3.641, 9.408], [1.286, 8.733, 8.826], [0.728, 0.903, 9.853], [1.757, 10.422, 15.592], [3.931, 9.173, 14.66], [8.358, 1.677, 8.387], [8.595, 7.397, 7.68], [8.01, 4.345, 7.492], [4.538, 5.42, 10.018], [7.079, 8.586, 5.727], [9.7, 0.612, 10.421], [4.397, 6.359, 8.604], [4.321, 5.8, 7.107], [1.791, 5.543, 11.755], [2.519, 9.799, 14.252], [8.852, 8.735, 9.84], [7.48, 7.344, 12.355], [7.017, 5.753, 12.066], [0.946, 1.65, 8.369], [9.369, 7.423, 9.065], [2.76, 8.645, 8.138], [5.924, 1.403, 9.621], [9.453, 4.777, 10.559], [8.089, 6.135, 5.501], [7.242, 4.876, 6.148], [7.02, 10.195, 16.571], [4.564, 2.321, 9.661], [6.217, 9.099, 13.72], [6.336, 0.711, 5.245], [3.127, 5.326, 10.838], [3.853, 1.96, 11.091], [6.229, 2.314, 7.284], [1.963, 5.1, 13.321], [1.374, 1.75, 11.061], [0.662, 1.818, 6.758], [0.393, 9.435, 6.151], [3.767, 2.085, 8.219], [6.037, 2.273, 5.687], [2.039, 2.406, 6.182], [8.977, 3.139, 7.956], [6.831, 1.205, 8.285], [0.616, 7.872, 12.798], [0.237, 0.528, 5.852], [6.647, 10.227, 7.664], [4.456, 2.57, 5.546], [3.451, 2.866, 6.802], [9.244, 9.706, 11.054], [1.895, 8.942, 5.709], [2.607, 1.647, 12.123], [9.952, 2.892, 6.673], [6.951, 3.549, 5.175], [3.434, 4.455, 7.084], [9.718, 8.455, 5.558], [8.378, 7.651, 6.093], [4.946, 3.902, 9.633], [8.939, 6.143, 9.888], [3.227, 8.516, 6.564], [10.322, 9.042, 12.015], [0.439, 4.811, 11.197], [1.547, 8.59, 13.867], [3.613, 6.975, 6.237], [1.803, 3.909, 15.842], [2.718, 0.236, 12.921], [6.135, 9.835, 6.167], [8.205, 4.706, 11.657], [0.512, 7.299, 9.002], [7.906, 9.784, 12.053], [0.296, 9.447, 7.764], [5.799, 5.492, 6.541], [1.587, 3.798, 14.239], [1.416, 9.899, 9.937], [1.489, 0.17, 23.295], [5.324, 8.924, 22.816], [7.967, 5.477, 19.723], [0.121, 0.174, 24.768], [4.238, 8.217, 19.067], [9.326, 1.92, 24.395], [1.488, 7.17, 23.294], [9.326, 8.918, 24.398], [8.141, 7.218, 16.893], [6.628, 5.3, 13.601], [9.183, 10.471, 20.383], [5.842, 6.352, 18.482], [5.369, 7.173, 24.774], [6.073, 5.3, 20.496], [8.181, 0.17, 24.824], [0.081, 8.815, 20.545], [2.601, 1.92, 23.011], [10.067, 5.498, 20.66], [9.804, 0.336, 17.155], [9.499, 5.273, 15.653], [0.122, 7.173, 24.768], [8.181, 3.67, 24.822], [4.073, 8.919, 24.399], [6.738, 7.17, 23.3], [1.487, 9.606, 18.919], [0.074, 5.426, 22.811], [4.742, 4.503, 17.452], [7.849, 1.92, 23.012], [1.108, 7.143, 21.1], [1.086, 0.301, 21.194], [6.006, 2.002, 20.23], [1.488, 3.67, 23.294], [5.431, 9.054, 20.679], [8.18, 7.169, 24.825], [5.369, 0.172, 24.773], [7.85, 5.421, 23.011], [2.689, 1.194, 17.795], [0.875, 3.583, 17.769], [7.852, 8.919, 23.012], [5.37, 3.672, 24.774], [4.073, 5.42, 24.4], [9.157, 7.373, 20.652], [9.427, 3.658, 21.052], [4.074, 1.919, 24.401], [2.496, 0.73, 19.858], [6.286, 7.225, 21.123], [0.074, 8.924, 22.812], [5.323, 5.425, 22.817], [3.787, 10.17, 20.738], [0.121, 3.671, 24.766], [2.928, 3.671, 24.822], [10.171, 6.839, 13.564], [5.662, 2.961, 13.997], [9.922, 1.814, 20.775], [6.632, 3.574, 21.264], [6.738, 0.169, 23.301], [0.664, 2.114, 19.197], [6.432, 0.225, 21.152], [0.167, 5.062, 18.753], [2.929, 0.17, 24.823], [9.471, 7.261, 15.452], [0.074, 1.925, 22.809], [2.602, 8.92, 23.008], [7.742, 1.718, 19.28], [9.325, 5.42, 24.396], [6.737, 3.67, 23.3], [5.322, 1.925, 22.816], [8.015, 7.309, 18.865], [3.964, 5.078, 20.513], [2.928, 7.17, 24.821], [8.231, 10.433, 18.486], [2.601, 5.42, 23.01], [4.342, 2.712, 16.731], [10.407, 3.486, 14.141], [2.329, 2.645, 13.375], [7.988, 3.476, 14.77], [3.631, 2.523, 20.413], [9.569, 8.738, 18.62], [6.464, 4.041, 14.552], [6.048, 4.677, 15.897], [4.688, 7.296, 17.979], [3.674, 6.305, 17.423], [5.671, 3.78, 18.963], [8.517, 8.683, 14.288], [5.297, 8.038, 16.761], [1.552, 7.136, 11.698], [3.007, 3.949, 20.204], [9.422, 3.813, 15.302], [5.763, 5.896, 11.035], [2.781, 4.013, 18.634], [5.641, 9.482, 15.603], [1.696, 3.991, 20.99], [0.772, 9.776, 17.134], [9.75, 3.018, 16.552], [0.467, 8.118, 16.388], [4.157, 1.352, 17.363], [4.479, 0.37, 16.254], [7.558, 8.703, 13.117], [5.018, 1.055, 18.592], [6.897, 9.001, 19.121]]}, "structure_after_r2SCAN": {"cell_angstrom": [10.5, 10.5, 30.0], "elements": "O O Si Si O O O O O Si O O O Si Si Si O O Si O Si O O Si O Si O Si O O O O O O O Si Si O Si O Si Si Si O O O Si Si O Si O O O O Si O O Si O O O O O O Si O O O O O Si O Hf O O O O Hf Hf Hf O O O O O Hf O Hf O Hf O O O O Hf Hf O O Hf O O O Hf Hf Hf O O O O Hf O O Hf O O Hf Hf O O O O O O O O Hf O Hf O O O O Hf O O O Hf Hf O Hf O O Hf O O O O O O O P O P O O O O O P P O O Nb O Nb O O P O P O O", "tags": "0101110001010011111010110011101101100000001000010100000110111011010100112212122211112121211122221212111212221122211211221221111211121221222112121111111111111111111111111111", "positions_angstrom": [[4.548, 9.423, 6.217], [9.56, 3.656, 9.378], [1.286, 8.733, 8.826], [0.776, 0.935, 9.839], [1.645, 10.503, 15.335], [3.915, 9.262, 14.76], [8.358, 1.677, 8.387], [8.595, 7.397, 7.68], [8.01, 4.345, 7.492], [4.534, 5.412, 9.974], [7.079, 8.586, 5.727], [9.731, 0.737, 10.337], [4.397, 6.359, 8.604], [4.321, 5.8, 7.107], [1.764, 5.673, 11.58], [2.557, 9.836, 14.149], [8.976, 8.796, 9.827], [7.398, 7.545, 11.893], [7.06, 5.899, 11.883], [0.946, 1.65, 8.369], [9.384, 7.455, 9.052], [2.76, 8.645, 8.138], [5.942, 1.408, 9.616], [9.437, 4.814, 10.493], [8.089, 6.135, 5.501], [7.242, 4.876, 6.148], [7.159, 10.417, 16.141], [4.599, 2.341, 9.631], [5.949, 9.291, 13.168], [6.336, 0.711, 5.245], [3.098, 5.339, 10.716], [3.911, 1.993, 11.048], [6.229, 2.314, 7.284], [1.933, 5.26, 13.137], [1.434, 1.788, 11.02], [0.662, 1.818, 6.758], [0.393, 9.435, 6.151], [3.767, 2.085, 8.219], [6.037, 2.273, 5.687], [2.039, 2.406, 6.182], [8.977, 3.139, 7.956], [6.831, 1.205, 8.285], [0.671, 8.025, 12.606], [0.237, 0.528, 5.852], [6.647, 10.227, 7.664], [4.456, 2.57, 5.546], [3.451, 2.866, 6.802], [9.307, 9.844, 10.994], [1.895, 8.942, 5.709], [2.676, 1.7, 12.068], [9.952, 2.892, 6.673], [6.951, 3.549, 5.175], [3.434, 4.455, 7.084], [9.718, 8.455, 5.558], [8.378, 7.651, 6.093], [4.977, 3.915, 9.563], [8.894, 6.176, 9.834], [3.227, 8.516, 6.564], [10.404, 9.337, 12.028], [0.434, 4.896, 11.065], [1.765, 8.543, 13.633], [3.613, 6.975, 6.237], [1.774, 4.127, 15.572], [2.822, 0.302, 12.853], [6.135, 9.835, 6.167], [8.183, 4.748, 11.563], [0.512, 7.299, 9.002], [7.904, 9.973, 11.848], [0.296, 9.447, 7.764], [5.799, 5.492, 6.541], [1.584, 3.926, 13.997], [1.427, 9.918, 9.915], [1.611, 0.47, 22.778], [5.446, 9.224, 22.299], [8.026, 5.76, 19.33], [0.242, 0.474, 24.251], [4.233, 8.479, 18.71], [9.448, 2.22, 23.879], [1.61, 7.47, 22.777], [9.448, 9.219, 23.881], [8.072, 7.3, 16.608], [6.894, 5.694, 13.505], [9.276, 10.699, 19.936], [5.838, 6.634, 18.115], [5.491, 7.473, 24.257], [6.122, 5.574, 20.06], [8.303, 0.47, 24.307], [0.194, 9.105, 20.088], [2.723, 2.22, 22.495], [10.095, 5.802, 20.214], [9.766, 0.635, 16.779], [9.512, 5.357, 15.244], [0.243, 7.473, 24.252], [8.302, 3.971, 24.306], [4.195, 9.219, 23.882], [6.859, 7.47, 22.784], [1.525, 9.86, 18.437], [0.195, 5.726, 22.294], [4.771, 4.838, 17.08], [7.971, 2.221, 22.495], [1.222, 7.448, 20.606], [1.217, 0.544, 20.695], [5.979, 2.25, 19.823], [1.61, 3.97, 22.778], [5.513, 9.377, 20.2], [8.302, 7.47, 24.308], [5.491, 0.472, 24.256], [7.972, 5.721, 22.494], [3.114, 1.273, 17.301], [0.843, 3.916, 17.398], [7.973, 9.22, 22.495], [5.491, 3.972, 24.258], [4.195, 5.72, 23.884], [9.237, 7.695, 20.232], [9.508, 3.959, 20.602], [4.196, 2.219, 23.884], [2.517, 1.041, 19.267], [6.423, 7.537, 20.601], [0.196, 9.225, 22.295], [5.445, 5.725, 22.3], [4.098, 10.794, 20.042], [0.242, 3.972, 24.25], [3.05, 3.971, 24.306], [10.073, 7.045, 13.202], [5.647, 3.478, 13.539], [9.911, 2.111, 20.281], [6.684, 3.83, 20.775], [6.86, 0.469, 22.784], [0.771, 2.376, 18.737], [6.605, 0.501, 20.677], [0.181, 5.449, 18.306], [3.051, 0.47, 24.306], [9.253, 7.314, 15.089], [0.195, 2.225, 22.293], [2.724, 9.221, 22.491], [7.938, 2.072, 19.016], [9.447, 5.72, 23.88], [6.859, 3.971, 22.784], [5.444, 2.226, 22.3], [8.006, 7.611, 18.541], [4.006, 5.399, 20.012], [3.05, 7.47, 24.305], [8.22, 10.802, 18.102], [2.723, 5.721, 22.493], [4.35, 3.114, 16.241], [10.434, 3.515, 13.838], [2.414, 2.772, 13.243], [7.994, 3.547, 14.419], [3.708, 2.842, 19.864], [9.587, 9.005, 18.133], [6.561, 4.337, 14.279], [6.234, 4.886, 15.662], [4.733, 7.623, 17.586], [3.747, 6.68, 16.915], [5.72, 4.076, 18.537], [8.085, 8.692, 14.062], [5.492, 8.437, 16.527], [1.529, 7.266, 11.444], [3.064, 4.262, 19.707], [9.423, 3.884, 14.968], [5.725, 5.901, 10.979], [2.792, 4.342, 18.155], [5.772, 9.742, 15.179], [1.77, 4.274, 20.51], [0.544, 9.844, 16.782], [9.73, 3.163, 16.255], [0.247, 8.236, 15.886], [4.485, 1.694, 16.771], [4.871, 0.914, 15.498], [7.34, 8.84, 12.747], [5.541, 1.48, 17.858], [6.916, 9.339, 18.684]]}, "notes_on_the_results": {"note": "This is one small cell. Its step scatters from cell to cell by 0.6 to 1.2 V, depending on the layer, so only the mean of many is a prediction. A state's shares are as the DFT code divides it among the atoms, and another division would give other shares. In 30 of the 114 cells in the mean, cutting 3 bonds or fewer would part the two films. The other 84 have a mean shift of −0.62 ± 0.10 V."}, "run_times": ["melt and quench of 2 cells with the learned potential PET-MAD, 64 runs (172 atoms): 2,128 to 6,033 s each on 4 vCPUs (AMD EPYC, Intel Xeon).", "r²SCAN relaxation, 127 runs (172 atoms): 105 to 955 s each on 16 vCPUs (AMD EPYC, Intel Xeon).", "HSE06 single point, 3 runs (172 atoms): 422 to 523 s each on 16 vCPUs (AMD EPYC, Intel Xeon)."]}